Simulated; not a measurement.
{"formula": "LaY2Ni4Ga2", "space_group": "C2/m", "property": "electric field gradients and quadrupole couplings", "method": {"name": "r²SCAN", "program": "our DFT code", "known_error": "In our tests on 74 crystals, 83 quadrupole couplings of various elements lay typically 10% from the measured ones, and within 25% four times in five, though small ones can be far off."}, "notes": ["The gradients are for atoms at rest. Vzz is the tensor's principal value of largest size. A coupling is the size of eQVzz/h, for the isotope's tabulated quadrupole moment Q (Stone, IAEA, INDC(NDS)-0833, 2021). A site's number counts its element's sites in the structure's order."], "caution": "Some of these results are doubtful; see the notes after them.", "values": {"sites": {"La": {"Vzz_1e21_V_per_m2": -8.87, "asymmetry": 0.31, "isotope": "139La", "quadrupole_coupling_size_MHz": 44.2, "highest_NQR_line_MHz": 9.38}, "Y": {"Vzz_1e21_V_per_m2": 5.07, "asymmetry": 0.55}, "Ni1": {"Vzz_1e21_V_per_m2": 5.61, "asymmetry": 0.55, "isotope": "61Ni", "quadrupole_coupling_size_MHz": 22.0, "highest_NQR_line_MHz": 11.5}, "Ni2": {"Vzz_1e21_V_per_m2": 7.59, "asymmetry": 0.04, "isotope": "61Ni", "quadrupole_coupling_size_MHz": 29.7, "highest_NQR_line_MHz": 14.9}, "Ga": {"Vzz_1e21_V_per_m2": 8.42, "asymmetry": 0.29, "Vzz_axis": "at 85° to its shortest bond (to Ni)", "isotope": "69Ga", "quadrupole_coupling_size_MHz": 34.8, "highest_NQR_line_MHz": 17.7}}}, "structure": {"cell": {"a": 9.94, "b": 4.155, "c": 8.054, "beta": 98.5}, "sites": [["La", "2a", 0, 0, 0], ["Y", "4i", 0.3745, 0, 0.615], ["Ni", "4i", 0.0853, 0, 0.6307], ["Ni", "4i", 0.2592, 0, 0.9126], ["Ga", "4i", 0.3207, 0, 0.2234]], "relaxed_in": "r²SCAN", "starting_structure": "a calculated one from the Open Quantum Materials Database"}, "ground_state": {"method": "r²SCAN", "program": "our DFT code", "energy_above_hull_meV_per_atom": 8, "magnetic_order": "none"}, "notes_on_the_results": {"notes": ["By Löwdin's projections, Ga's p orbital along the axis of Vzz holds 0.86 electrons, and the two across it 0.95 each on average. These counts move charge from anions to cations, so they compare only between sites with like neighbours, and to about 0.03 electron. In our tests an imbalance of under 0.2 electron followed the gradient poorly.", "The gradient at Ni1 and Ni2 is less sure than the known error says. In our repeats of gradients over 0.3 × 10²¹ V/m² that passed our other checks, our DFT code's and VASP's sizes differed by over a quarter at 17 of 48 sites of Ni and 12 of 44 of Ir, against 4% of all others.", "At La, Y, Ni1 and Ni2, a coarser mesh of k-points may change the gradient by up to a quarter, or by 0.04 × 10²¹ V/m² where it is small."]}, "run_times": {"this_property": ["Our DFT code, r²SCAN single point with electric field gradients, 2 runs (9 atoms): 30 s (1,280 k-points) and 57 s (2,400 k-points) on 16 vCPUs (AMD EPYC).", "Our DFT code, r²SCAN single point (9 atoms, 576 k-points): 12 s on 16 vCPUs (AMD EPYC).", "Together these used 26 vCPU-minutes."]}}